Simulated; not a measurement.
{"formula": "FeRuSb4", "space_group": "P2/m", "property": "orbital make-up of the electronic states", "method": {"name": "r²SCAN, with Löwdin's projections of the states", "program": "our DFT code", "known_error": "In our tests on 61 crystals, our DFT code and VASP agreed within 0.05 eV on a centre and 1 point on a share nine times in ten, but another choice of orbitals often changes a share by 10 to 60% of itself, and typically moves a centre by 0.1 eV, or by 0.3 for an early metal's d and 0.7 for a metal's p."}, "notes": ["Our DFT code projects the states on free atoms' orbitals, made orthogonal by Löwdin's method, and our own script averages over energy, so counts and shares are approximate.", "A shell's centre is the mean energy of the middle 80% of its filled states, over all its element's atoms, and its marks are the means around their 10% and 90% points. Its count includes its share of the bonds, so a formally empty shell has one too.", "Energies are from the Fermi level, and states are counted down to −12 eV, or −17 for Sb 5s and Sb 5p. A shell may have gaps between its marks, so its centre is a mean and needn't be a level. Weight in a distant band can pull a mark far out, and the centre too.", "Densities of states are of both spins, and are converged to about 5%, except beside narrow peaks and in dips. Those at the Fermi level are averaged over about 0.1 eV, so beside a steep edge they take in its tail.", "The rest of the states lies in shells that aren't named, such as most elements' outer s, or in no orbital, as between the atoms. Most metals' empty p shells aren't projected on, so their neighbours' counts and shares take in part of that weight.", "These states are calculated without spin–orbit coupling, which would split Sb 5p.", "The remaining notes are on the crystal's structure and ground state.", "r²SCAN puts the magnetic metals Cr, Fe and Co too low in energy beside many of their compounds, so one that has been made can seem unstable, most of all where that element is among its competing phases.", "r²SCAN can give a metal moments that are too large, or that the real one lacks, and can choose the wrong order."], "structure": {"cell": {"a": 5.898, "b": 3.237, "c": 6.633, "beta": 89.82}, "sites": [["Fe", "1a", 0, 0, 0], ["Ru", "1h", 0.5, 0.5, 0.5], ["Sb", "2m", 0.1817, 0, 0.6458], ["Sb", "2n", 0.3089, 0.5, 0.1392]], "relaxed_in": "r²SCAN", "starting_structure": "a calculated one from the Open Quantum Materials Database"}, "values": {"filled_shells": {"Fe 3d": {"electrons_per_atom": 7.0, "centre_eV": -1.99, "lower_mark_eV": -3.8, "upper_mark_eV": -0.5}, "Ru 4d": {"electrons_per_atom": 7.6, "centre_eV": -2.42, "lower_mark_eV": -4.9, "upper_mark_eV": -1.0}, "Sb 5s": {"electrons_per_atom": 1.7, "centre_eV": -9.47, "lower_mark_eV": -11.7, "upper_mark_eV": -5.0}, "Sb 5p": {"electrons_per_atom": 3.3, "centre_eV": -3.32, "lower_mark_eV": -7.1, "upper_mark_eV": -1.0}}, "states_at_the_fermi_level_per_eV_per_atom": 0.24, "mean_states_per_eV_per_atom_in_ranges_from_the_fermi_level": {"−1.5 to 0 eV": 0.76, "−0.3 to 0 eV": 0.32, "0 to 0.3 eV": 0.22, "0 to 1.5 eV": 0.43}, "shares_at_the_fermi_level_percent": {"Fe 3d": 51, "Sb 5p": 30, "Ru 4d": 13, "Sb 5s": 3, "the rest": 4}, "states_at_the_fermi_level_per_eV_per_atom_of_its_element": {"Fe 3d": 0.73, "Ru 4d": 0.18, "Sb 5s": 0.009, "Sb 5p": 0.11}}, "ground_state": {"method": "r²SCAN", "program": "our DFT code", "energy_above_hull_meV_per_atom": 44, "magnetic_order": "antiferromagnetic"}, "notes_on_the_results": {"notes": ["Within 1.5 eV of the Fermi level the density of states, per eV and atom and averaged over about 0.1 eV, is highest (1.35) at −1.10 eV. Within 1.5 eV of the Fermi level it is lowest (0.18) at +0.25 eV."]}, "run_times": {"this_property": ["Our DFT code, r²SCAN single point with density of states (12 atoms, 6×6×6 k-mesh, 11×11×11 k-mesh for the density of states, spin-polarised): 77 s on 16 vCPUs (AMD EPYC)."]}}